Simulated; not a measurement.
{"formula": "Ca2MnAs2", "space_group": "Ibam", "property": "band gap", "method": {"name": "HSE06, without phonons or spin–orbit coupling", "program": "dft", "known_error": "In our tests on 44 magnetic insulators of 3d metals, HSE06 missed the measured gap, mostly an edge of absorption, by 0.7 eV on average, and was usually too wide."}, "notes": ["Whether the gap is direct is judged in the zone of the magnetic cell, which is twice as large as the crystal's primitive cell and folds its bands.", "The remaining notes are on the crystal's structure and ground state.", "r²SCAN can choose the wrong magnetic order, or give one to a crystal that really has none."], "structure": {"cell": {"a": 6.591, "b": 12.15, "c": 6}, "sites": [["Ca", "8j", 0.1796, 0.3583, 0], ["Mn", "4a", 0, 0, 0.25], ["As", "8j", 0.2259, 0.1148, 0]], "relaxed_in": "r²SCAN", "starting_structure": "a calculated one from the Alexandria database"}, "values": {"band_gap_eV": 1.89, "gap_type": "indirect", "least_direct_gap_eV": 1.94}, "ground_state": {"method": "r²SCAN", "program": "dft", "energy_above_hull_meV_per_atom": 0, "band_gap_eV": 1.39, "magnetic_order": "antiferromagnetic"}, "run_times": {"this_property": ["HSE06 single point with band energies (20 atoms, 25 k-points, bands at 6 k-points, spin-polarised): 1.9 min on 16 vCPUs (AMD EPYC)."]}}